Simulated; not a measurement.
{"series": "Ions by the loss of H from MH(OH)3, in the gas", "what_changes": "the central atom, M", "about": "These values are gathered from the members' own records, and the series may have further members that aren't given here. A pair of members is compared in the methods that have both. The methods disagree on it if two put it in opposite orders, each by more than any stated margin, and it's otherwise too close to tell if one is within that margin. Signs are counted likewise. A percentage is null where the mean size is within the margin. Agreement between methods doesn't show that they're right.", "quantities": [{"quantity": "the threshold at 0 K of dissociative attachment, with the electron on what is lost, in eV", "methods_and_checks": ["A threshold is the least energy that an electron has to bring for the parts at rest, with no barrier or resonance calculated, and a negative one means that the step gives out energy. Single points in PySCF, in a triple-zeta basis with diffuse functions (quadruple zeta for CCSD(T)), on ωB97X-D3(BJ) structures, with a shared spin–orbit shift and, unless the value is vertical, zero-point energy. A member may never have been made. Each ion has the lowest form that any start reached. Other isomers weren't searched for, and may lie lower. Thresholds of attachment aren't checked against measurements."], "members": [{"member": "e⁻ + SiH(OH)3 → Si(OH)3 + H⁻", "ωB97M-V": 3.39, "PBE0-D3(BJ)": 3.32, "r²SCAN-D4": 3.21, "B2GP-PLYP-D3(BJ)": 3.53, "CCSD(T)": 3.43}, {"member": "e⁻ + GeH(OH)3 → Ge(OH)3 + H⁻", "ωB97M-V": 2.71, "PBE0-D3(BJ)": 2.77, "r²SCAN-D4": 2.65, "B2GP-PLYP-D3(BJ)": 2.95, "CCSD(T)": 2.88}, {"member": "e⁻ + SnH(OH)3 → Sn(OH)3 + H⁻", "ωB97M-V": 2.28, "PBE0-D3(BJ)": 2.31, "r²SCAN-D4": 2.18, "B2GP-PLYP-D3(BJ)": 2.45, "CCSD(T)": 2.38}], "agreement": {"margin": 0.05, "all methods": {"on_each_member's_sign": {"agree": 3, "disagree": 0}, "on_each_pair's_order": {"agree": 3, "disagree": 0}}, "PBE0-D3(BJ) against ωB97M-V": {"on_each_member's_sign": {"agree": 3, "disagree": 0}, "on_each_pair's_order": {"agree": 3, "disagree": 0}, "mean_difference": 0.00667, "mean_absolute_difference_as_percent_of_the_mean_size": 1.9, "mean_absolute_difference_in_changes_between_members_as_percent_of_their_mean_size": 11.7}, "r²SCAN-D4 against ωB97M-V": {"on_each_member's_sign": {"agree": 3, "disagree": 0}, "on_each_pair's_order": {"agree": 3, "disagree": 0}, "mean_difference": -0.113, "mean_absolute_difference_as_percent_of_the_mean_size": 4.1, "mean_absolute_difference_in_changes_between_members_as_percent_of_their_mean_size": 10.8}, "B2GP-PLYP-D3(BJ) against ωB97M-V": {"on_each_member's_sign": {"agree": 3, "disagree": 0}, "on_each_pair's_order": {"agree": 3, "disagree": 0}, "mean_difference": 0.183, "mean_absolute_difference_as_percent_of_the_mean_size": 6.6, "mean_absolute_difference_in_changes_between_members_as_percent_of_their_mean_size": 9.0}, "CCSD(T) against ωB97M-V": {"on_each_member's_sign": {"agree": 3, "disagree": 0}, "on_each_pair's_order": {"agree": 3, "disagree": 0}, "mean_difference": 0.103, "mean_absolute_difference_as_percent_of_the_mean_size": 3.7, "mean_absolute_difference_in_changes_between_members_as_percent_of_their_mean_size": 11.7}}}, {"quantity": "the threshold at 0 K of dissociative ionisation, in eV", "methods_and_checks": ["A threshold is the least energy that an electron has to bring for the parts at rest, with no barrier or resonance calculated, and a negative one means that the step gives out energy. Single points in PySCF, in a triple-zeta basis with diffuse functions (quadruple zeta for CCSD(T)), on ωB97X-D3(BJ) structures, with a shared spin–orbit shift and, unless the value is vertical, zero-point energy. A member may never have been made. Each ion has the lowest form that any start reached. Other isomers weren't searched for, and may lie lower. The check that follows covers only the members that are marked as within it. On 16 measured thresholds of dissociative ionisation (of halomethanes, three hydrides and three carbonyls), ωB97M-V is off by a mean of 0.25 eV (2.1%), which passes the limit of 3% that was set beforehand, as do its trends."], "members": [{"member": "e⁻ + SiH(OH)3 → Si(OH)3⁺ + H + 2 e⁻", "ωB97M-V": 10.75, "PBE0-D3(BJ)": 10.71, "r²SCAN-D4": 10.74, "B2GP-PLYP-D3(BJ)": 10.72, "CCSD(T)": 10.85}, {"member": "e⁻ + GeH(OH)3 → Ge(OH)3⁺ + H + 2 e⁻", "ωB97M-V": 11.16, "PBE0-D3(BJ)": 11.07, "r²SCAN-D4": 11.13, "B2GP-PLYP-D3(BJ)": 11.11, "CCSD(T)": 11.22}, {"member": "e⁻ + SnH(OH)3 → Sn(OH)3⁺ + H + 2 e⁻", "ωB97M-V": 11.11, "PBE0-D3(BJ)": 10.96, "r²SCAN-D4": 11.01, "B2GP-PLYP-D3(BJ)": 11.01, "CCSD(T)": 11.12}], "agreement": {"margin": 0.05, "all methods": {"on_each_member's_sign": {"agree": 3, "disagree": 0}, "on_each_pair's_order": {"agree": 2, "disagree": 0, "too_close_to_tell": 1}}, "PBE0-D3(BJ) against ωB97M-V": {"on_each_member's_sign": {"agree": 3, "disagree": 0}, "on_each_pair's_order": {"agree": 2, "disagree": 0, "too_close_to_tell": 1}, "mean_difference": -0.0933, "mean_absolute_difference_as_percent_of_the_mean_size": 0.8, "mean_absolute_difference_in_changes_between_members_as_percent_of_their_mean_size": 26.8}, "r²SCAN-D4 against ωB97M-V": {"on_each_member's_sign": {"agree": 3, "disagree": 0}, "on_each_pair's_order": {"agree": 2, "disagree": 0, "too_close_to_tell": 1}, "mean_difference": -0.0467, "mean_absolute_difference_as_percent_of_the_mean_size": 0.4, "mean_absolute_difference_in_changes_between_members_as_percent_of_their_mean_size": 22.0}, "B2GP-PLYP-D3(BJ) against ωB97M-V": {"on_each_member's_sign": {"agree": 3, "disagree": 0}, "on_each_pair's_order": {"agree": 2, "disagree": 0, "too_close_to_tell": 1}, "mean_difference": -0.06, "mean_absolute_difference_as_percent_of_the_mean_size": 0.5, "mean_absolute_difference_in_changes_between_members_as_percent_of_their_mean_size": 17.1}, "CCSD(T) against ωB97M-V": {"on_each_member's_sign": {"agree": 3, "disagree": 0}, "on_each_pair's_order": {"agree": 2, "disagree": 0, "too_close_to_tell": 1}, "mean_difference": 0.0567, "mean_absolute_difference_as_percent_of_the_mean_size": 0.5, "mean_absolute_difference_in_changes_between_members_as_percent_of_their_mean_size": 22.0}}}, {"quantity": "the threshold at 0 K of dissociative attachment, with the electron on what remains, in eV", "methods_and_checks": ["A threshold is the least energy that an electron has to bring for the parts at rest, with no barrier or resonance calculated, and a negative one means that the step gives out energy. Single points in PySCF, in a triple-zeta basis with diffuse functions (quadruple zeta for CCSD(T)), on ωB97X-D3(BJ) structures, with a shared spin–orbit shift and, unless the value is vertical, zero-point energy. A member may never have been made. Each ion has the lowest form that any start reached. Other isomers weren't searched for, and may lie lower. Thresholds of attachment aren't checked against measurements."], "members": [{"member": "e⁻ + SiH(OH)3 → Si(OH)3⁻ + H", "ωB97M-V": 2.71, "PBE0-D3(BJ)": 2.7, "r²SCAN-D4": 2.79, "B2GP-PLYP-D3(BJ)": 2.8, "CCSD(T)": 2.79}, {"member": "e⁻ + GeH(OH)3 → Ge(OH)3⁻ + H", "ωB97M-V": 0.93, "PBE0-D3(BJ)": 0.98, "r²SCAN-D4": 0.98, "B2GP-PLYP-D3(BJ)": 1.0, "CCSD(T)": 1.08}, {"member": "e⁻ + SnH(OH)3 → Sn(OH)3⁻ + H", "ωB97M-V": 0.04, "PBE0-D3(BJ)": 0.03, "r²SCAN-D4": 0.01, "B2GP-PLYP-D3(BJ)": -0.06, "CCSD(T)": 0.05}], "agreement": {"margin": 0.05, "all methods": {"on_each_member's_sign": {"agree": 2, "disagree": 0, "too_close_to_tell": 1}, "on_each_pair's_order": {"agree": 3, "disagree": 0}}, "PBE0-D3(BJ) against ωB97M-V": {"on_each_member's_sign": {"agree": 2, "disagree": 0, "too_close_to_tell": 1}, "on_each_pair's_order": {"agree": 3, "disagree": 0}, "mean_difference": 0.01, "mean_absolute_difference_as_percent_of_the_mean_size": 1.9, "mean_absolute_difference_in_changes_between_members_as_percent_of_their_mean_size": 2.2}, "r²SCAN-D4 against ωB97M-V": {"on_each_member's_sign": {"agree": 2, "disagree": 0, "too_close_to_tell": 1}, "on_each_pair's_order": {"agree": 3, "disagree": 0}, "mean_difference": 0.0333, "mean_absolute_difference_as_percent_of_the_mean_size": 4.3, "mean_absolute_difference_in_changes_between_members_as_percent_of_their_mean_size": 4.1}, "B2GP-PLYP-D3(BJ) against ωB97M-V": {"on_each_member's_sign": {"agree": 2, "disagree": 0, "too_close_to_tell": 1}, "on_each_pair's_order": {"agree": 3, "disagree": 0}, "mean_difference": 0.02, "mean_absolute_difference_as_percent_of_the_mean_size": 7.1, "mean_absolute_difference_in_changes_between_members_as_percent_of_their_mean_size": 7.1}, "CCSD(T) against ωB97M-V": {"on_each_member's_sign": {"agree": 2, "disagree": 0, "too_close_to_tell": 1}, "on_each_pair's_order": {"agree": 3, "disagree": 0}, "mean_difference": 0.08, "mean_absolute_difference_as_percent_of_the_mean_size": 6.5, "mean_absolute_difference_in_changes_between_members_as_percent_of_their_mean_size": 5.2}}}]}